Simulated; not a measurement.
{"material": "β-Al₁.₂₅In₀.₅Ga₀.₂₅O₃/β-Al₀.₅Ga₁.₅O₃ on β-Ga₂O₃(010)", "family": "junctions of β-Ga₂O₃'s alloys", "design": {"substrate": "beta-Ga2O3", "face": "010", "first": "beta-Al1.25In0.5Ga0.25O3", "second": "beta-Al0.5Ga1.5O3"}, "junction": "β-Al₁.₂₅In₀.₅Ga₀.₂₅O₃/β-Al₀.₅Ga₁.₅O₃ on β-Ga₂O₃(010)", "structure": "β-gallia", "substrate": "β-Ga₂O₃", "face": "(010)", "method": {"program": "dft", "version": "0.2.0 for most permittivities and relaxations of superlattices", "settings": "PAW at 520 eV. Each layer is relaxed in r²SCAN as a strained bulk crystal. Its band edges are those of a dielectric-dependent hybrid, which is PBE0 with its share of exact exchange set once to the inverse of the layer's electronic permittivity in r²SCAN. r²SCAN adds the shifts from a finer k-mesh and from spin–orbit coupling. The potentials at the atoms of an r²SCAN superlattice line up the two layers, whose middles are held while the interfaces relax, and the barriers are the mean of its two interfaces'."}, "check_against_measurements": {"summary": "The barrier for electrons was compared with 10 measured junctions of β-(Al,Ga)₂O₃ on β-Ga₂O₃ (Bhuiyan et al., 2020, 2021 and 2023; Wakabayashi et al., 2018), each a valence offset from photoemission plus measured gaps, with up to 52% Al, which was rounded to eighths. Its mean error was 0.07 eV in a value and 0.12 eV in a change between two junctions, but nine of the ten come from one laboratory and are uncertain by 0.15 to 0.2 eV, and four are on (100), which isn't offered here since its calculated value depends by up to 0.2 eV on where the alloy's cell is cut. The barrier for holes, on which the type of alignment rests, failed its check, and the face's effect, alloys with In or more Al, other substrates and the gaps are unchecked.", "properties": {"barrier for electrons": {"bar": "met", "least_change_taken_as_resolved": "0.2 eV"}}, "failed": {"barrier for holes": "an error in a change of 0.133 eV, against a bar of 0.06 and 0.125 for predicting no change"}}, "warnings": "An alloy is one small ordered cell, the interfaces are undoped, and the atoms don't vibrate. Whether a layer could be grown, or would relax its strain, separate or take another structure, is untested.", "definitions": "The barrier for electrons is the second layer's conduction edge less the first's, and that for holes is the first's valence edge less the second's. Of the four methods, the last is the result, and the only one that the check against measurements speaks of. The substrate only sets the lattice in the plane. Strain is positive under tension, against a lattice that in an alloy is interpolated linearly between calculated ones.", "barriers_from_the_first_layer_into_the_second_eV": {"r²SCAN": {"electrons": 0.049, "holes": -0.047}, "HSE06": {"electrons": 0.126, "holes": -0.066}, "dielectric-dependent hybrid": {"electrons": 0.063, "holes": -0.213}, "that hybrid with spin–orbit coupling": {"electrons": 0.063, "holes": -0.213}}, "calculated_alignment": "between straddling and staggered, as one barrier is under 0.1 eV", "layers": [{"material": "β-Al₁.₂₅In₀.₅Ga₀.₂₅O₃", "is_an_ordered_model_of_an_alloy": true, "strains_along_the_cell_vectors_in_the_plane_percent": [0.22, -0.69], "principal_strains_in_the_plane_percent": [-1.27, 0.47], "strain_along_the_growth_percent": 0.75, "mean_bonds_A": {"In–O": 2.134, "Al–O": 1.972, "Al–O in tetrahedra": 1.783, "Ga–O in tetrahedra": 1.824}, "electronic_permittivity_r2scan": 3.33, "share_of_exact_exchange": 0.301, "orbitals_of_the_edges_r2scan": {"valence": {"O 2p": 0.969, "Al 3p": 0.019}, "conduction": {"O 2s": 0.273, "O 2p": 0.115, "In 5s": 0.261, "In 5p": 0.022, "Al 3s": 0.174, "Al 3p": 0.009, "Ga 4s": 0.144}}, "gap_eV": {"r²SCAN": 3.276, "HSE06": 4.346, "dielectric-dependent hybrid": 5.589, "that hybrid with spin–orbit coupling": 5.59}, "structure_before_relaxing_A": {"symbols": ["O", "O", "O", "O", "O", "O", "O", "O", "O", "O", "O", "O", "In", "In", "Al", "Al", "Al", "Al", "Al", "Ga"], "cell": [[5.809, 0.0, 0.0], [-2.925066, 11.899769, 0.0], [0.0, 0.0, 3.05942]], "positions": [[0.156354, 1.963462, 0.0], [2.764431, 2.05866, 0.0], [0.04208, 5.902285, 0.0], [2.841854, 5.997484, 0.0], [0.119503, 9.841109, 0.0], [2.72758, 9.936307, 0.0], [4.304387, 0.047599, 1.52971], [1.582036, 3.891225, 1.52971], [4.190113, 3.986423, 1.52971], [-1.306179, 7.913346, 1.52971], [1.301898, 8.008545, 1.52971], [-1.420453, 11.85217, 1.52971], [2.990452, 4.045922, 0.0], [-0.106518, 7.853848, 0.0], [1.356015, 1.903963, 1.52971], [1.527919, 9.995806, 1.52971], [4.354899, 1.070979, 0.0], [-1.470965, 10.82879, 0.0], [-0.008432, 4.878905, 1.52971], [2.892366, 7.020864, 1.52971]]}, "structure_after_relaxing_A": {"symbols": ["O", "O", "O", "O", "O", "O", "O", "O", "O", "O", "O", "O", "In", "In", "Al", "Al", "Al", "Al", "Al", "Ga"], "cell": [[5.809, 0.0, 0.0], [-2.925066, 11.899769, 0.0], [0.0, 0.0, 3.074886]], "positions": [[0.1511, 1.742636, 0.0], [2.724637, 1.835221, 0.0], [0.077557, 5.701297, 0.0], [2.804327, 6.116654, 0.0], [0.156726, 10.068275, 0.0], [2.720394, 10.160641, 0.0], [4.319425, 0.119323, 1.537443], [1.414501, 3.685372, 1.537443], [4.323824, 3.931328, 1.537443], [-1.394693, 8.044784, 1.537443], [1.43553, 8.239905, 1.537443], [-1.445135, 11.78812, 1.537443], [2.93513, 3.978178, 0.0], [-0.026764, 7.884474, 0.0], [1.288566, 1.720147, 1.537443], [1.572087, 10.191712, 1.537443], [4.338347, 0.999544, 0.0], [-1.460451, 10.894951, 0.0], [0.015272, 4.7797, 1.537443], [2.88896, 7.11543, 1.537443]]}}, {"material": "β-Al₀.₅Ga₁.₅O₃", "is_an_ordered_model_of_an_alloy": true, "strains_along_the_cell_vectors_in_the_plane_percent": [0.83, 0.92], "principal_strains_in_the_plane_percent": [0.82, 0.96], "strain_along_the_growth_percent": -0.83, "mean_bonds_A": {"Al–O": 1.945, "Ga–O": 1.995, "Ga–O in tetrahedra": 1.848}, "electronic_permittivity_r2scan": 3.57, "share_of_exact_exchange": 0.28, "orbitals_of_the_edges_r2scan": {"valence": {"O 2p": 0.983, "Ga 4p": 0.006, "Ga 3d": 0.006}, "conduction": {"O 2s": 0.303, "O 2p": 0.046, "Al 3s": 0.075, "Ga 4s": 0.559, "Ga 4p": 0.016}}, "gap_eV": {"r²SCAN": 3.278, "HSE06": 4.406, "dielectric-dependent hybrid": 5.439, "that hybrid with spin–orbit coupling": 5.44}, "structure_before_relaxing_A": {"symbols": ["O", "O", "O", "O", "O", "O", "O", "O", "O", "O", "O", "O", "Al", "Al", "Ga", "Ga", "Ga", "Ga", "Ga", "Ga"], "cell": [[5.809, 0.0, 0.0], [-2.925066, 11.899769, 0.0], [0.0, 0.0, 2.991042]], "positions": [[0.156354, 1.963462, 0.0], [2.764431, 2.05866, 0.0], [0.04208, 5.902285, 0.0], [2.841854, 5.997484, 0.0], [0.119503, 9.841109, 0.0], [2.72758, 9.936307, 0.0], [4.304387, 0.047599, 1.495521], [1.582036, 3.891225, 1.495521], [4.190113, 3.986423, 1.495521], [-1.306179, 7.913346, 1.495521], [1.301898, 8.008545, 1.495521], [-1.420453, 11.85217, 1.495521], [2.990452, 4.045922, 0.0], [-0.106518, 7.853848, 0.0], [1.356015, 1.903963, 1.495521], [1.527919, 9.995806, 1.495521], [4.354899, 1.070979, 0.0], [-1.470965, 10.82879, 0.0], [-0.008432, 4.878905, 1.495521], [2.892366, 7.020864, 1.495521]]}, "structure_after_relaxing_A": {"symbols": ["O", "O", "O", "O", "O", "O", "O", "O", "O", "O", "O", "O", "Al", "Al", "Ga", "Ga", "Ga", "Ga", "Ga", "Ga"], "cell": [[5.809, 0.0, 0.0], [-2.925066, 11.899769, 0.0], [0.0, 0.0, 2.982012]], "positions": [[0.155898, 1.981749, 0.0], [2.794061, 2.137197, 0.0], [0.035914, 5.950538, 0.0], [2.84802, 5.949231, 0.0], [0.089873, 9.762572, 0.0], [2.728036, 9.91802, 0.0], [4.297626, 0.031885, 1.491006], [1.61184, 3.928555, 1.491006], [4.146273, 4.044425, 1.491006], [-1.262339, 7.855344, 1.491006], [1.272094, 7.971214, 1.491006], [-1.413692, 11.867884, 1.491006], [2.977465, 4.0897, 0.0], [-0.093531, 7.810069, 0.0], [1.386395, 1.920402, 1.491006], [1.497539, 9.979367, 1.491006], [4.353545, 1.100213, 0.0], [-1.469611, 10.799557, 0.0], [-0.017654, 4.879998, 1.491006], [2.901588, 7.019771, 1.491006]]}}], "superlattice": {"thicknesses_A": {"β-Al₀.₅Ga₁.₅O₃": 10.4, "β-Al₁.₂₅In₀.₅Ga₀.₂₅O₃": 10.8}, "atoms_held": [2, 5, 9, 12, 16, 19, 22, 25, 29, 32, 36, 39, 44, 47, 50, 53, 58, 61, 64, 67, 71, 74, 78, 81, 85, 88, 93, 96, 100, 103, 107, 110, 113, 116, 121, 124, 127, 130, 135, 138], "structure_before_relaxing_A": {"symbols": ["O", "O", "O", "O", "O", "O", "O", "O", "O", "O", "O", "O", "O", "O", "O", "O", "O", "O", "O", "O", "O", "O", "O", "O", "O", "O", "O", "O", "O", "O", "O", "O", "O", "O", "O", "O", "O", "O", "O", "O", "O", "O", "Al", "Al", "Al", "Al", "Al", "Al", "Al", "Ga", "Ga", "Ga", "Ga", "Ga", "Ga", "Ga", "Ga", "Ga", "Ga", "Ga", "Ga", "Ga", "Ga", "Ga", "Ga", "Ga", "Ga", "Ga", "Ga", "Ga", "O", "O", "O", "O", "O", "O", "O", "O", "O", "O", "O", "O", "O", "O", "O", "O", "O", "O", "O", "O", "O", "O", "O", "O", "O", "O", "O", "O", "O", "O", "O", "O", "O", "O", "O", "O", "O", "O", "O", "O", "O", "O", "In", "In", "In", "In", "In", "In", "In", "Al", "Al", "Al", "Al", "Al", "Al", "Al", "Al", "Al", "Al", "Al", "Al", "Al", "Al", "Al", "Al", "Al", "Al", "Ga", "Ga", "Ga"], "cell": [[5.809, 0.0, 0.0], [-2.925066, 11.899769, 0.0], [0.0, 0.0, 21.199143]], "positions": [[0.155898, 1.981749, 0.0], [0.155898, 1.981749, 2.982012], [0.155898, 1.981749, 5.964024], [0.155898, 1.981749, 8.946036], [2.794061, 2.137197, 2.982012], [2.794061, 2.137197, 5.964024], [2.794061, 2.137197, 8.946036], [0.035914, 5.950538, 0.0], [0.035914, 5.950538, 2.982012], [0.035914, 5.950538, 5.964024], [0.035914, 5.950538, 8.946036], [2.84802, 5.949231, 2.982012], [2.84802, 5.949231, 5.964024], [2.84802, 5.949231, 8.946036], [0.089873, 9.762572, 0.0], [0.089873, 9.762572, 2.982012], [0.089873, 9.762572, 5.964024], [0.089873, 9.762572, 8.946036], [2.728036, 9.91802, 2.982012], [2.728036, 9.91802, 5.964024], [2.728036, 9.91802, 8.946036], [4.297626, 0.031885, 1.491006], [4.297626, 0.031885, 4.473018], [4.297626, 0.031885, 7.45503], [1.61184, 3.928555, 1.491006], [1.61184, 3.928555, 4.473018], [1.61184, 3.928555, 7.45503], [1.61184, 3.928555, 10.437042], [4.146273, 4.044425, 1.491006], [4.146273, 4.044425, 4.473018], [4.146273, 4.044425, 7.45503], [-1.262339, 7.855344, 1.491006], [-1.262339, 7.855344, 4.473018], [-1.262339, 7.855344, 7.45503], [-1.262339, 7.855344, 10.437042], [1.272094, 7.971214, 1.491006], [1.272094, 7.971214, 4.473018], [1.272094, 7.971214, 7.45503], [-1.413692, 11.867884, 1.491006], [-1.413692, 11.867884, 4.473018], [-1.413692, 11.867884, 7.45503], [-1.413692, 11.867884, 10.437042], [2.977465, 4.0897, 0.0], [2.977465, 4.0897, 2.982012], [2.977465, 4.0897, 5.964024], [2.977465, 4.0897, 8.946036], [-0.093531, 7.810069, 2.982012], [-0.093531, 7.810069, 5.964024], [-0.093531, 7.810069, 8.946036], [1.386395, 1.920402, 1.491006], [1.386395, 1.920402, 4.473018], [1.386395, 1.920402, 7.45503], [1.497539, 9.979367, 1.491006], [1.497539, 9.979367, 4.473018], [1.497539, 9.979367, 7.45503], [1.497539, 9.979367, 10.437042], [4.353545, 1.100213, 0.0], [4.353545, 1.100213, 2.982012], [4.353545, 1.100213, 5.964024], [4.353545, 1.100213, 8.946036], [-1.469611, 10.799557, 2.982012], [-1.469611, 10.799557, 5.964024], [-1.469611, 10.799557, 8.946036], [-0.017654, 4.879998, 1.491006], [-0.017654, 4.879998, 4.473018], [-0.017654, 4.879998, 7.45503], [2.901588, 7.019771, 1.491006], [2.901588, 7.019771, 4.473018], [2.901588, 7.019771, 7.45503], [2.901588, 7.019771, 10.437042], [0.1511, 1.742636, 11.974485], [0.1511, 1.742636, 15.049371], [0.1511, 1.742636, 18.124257], [2.724637, 1.835221, 11.974485], [2.724637, 1.835221, 15.049371], [2.724637, 1.835221, 18.124257], [2.724637, 1.835221, 0.0], [0.077557, 5.701297, 11.974485], [0.077557, 5.701297, 15.049371], [0.077557, 5.701297, 18.124257], [2.804327, 6.116654, 11.974485], [2.804327, 6.116654, 15.049371], [2.804327, 6.116654, 18.124257], [2.804327, 6.116654, 0.0], [0.156726, 10.068275, 11.974485], [0.156726, 10.068275, 15.049371], [0.156726, 10.068275, 18.124257], [2.720394, 10.160641, 11.974485], [2.720394, 10.160641, 15.049371], [2.720394, 10.160641, 18.124257], [2.720394, 10.160641, 0.0], [4.319425, 0.119323, 10.437042], [4.319425, 0.119323, 13.511928], [4.319425, 0.119323, 16.586814], [4.319425, 0.119323, 19.6617], [1.414501, 3.685372, 13.511928], [1.414501, 3.685372, 16.586814], [1.414501, 3.685372, 19.6617], [4.323824, 3.931328, 10.437042], [4.323824, 3.931328, 13.511928], [4.323824, 3.931328, 16.586814], [4.323824, 3.931328, 19.6617], [-1.394693, 8.044784, 13.511928], [-1.394693, 8.044784, 16.586814], [-1.394693, 8.044784, 19.6617], [1.43553, 8.239905, 10.437042], [1.43553, 8.239905, 13.511928], [1.43553, 8.239905, 16.586814], [1.43553, 8.239905, 19.6617], [-1.445135, 11.78812, 13.511928], [-1.445135, 11.78812, 16.586814], [-1.445135, 11.78812, 19.6617], [2.93513, 3.978178, 11.974485], [2.93513, 3.978178, 15.049371], [2.93513, 3.978178, 18.124257], [-0.026764, 7.884474, 11.974485], [-0.026764, 7.884474, 15.049371], [-0.026764, 7.884474, 18.124257], [-0.026764, 7.884474, 0.0], [1.288566, 1.720147, 10.437042], [1.288566, 1.720147, 13.511928], [1.288566, 1.720147, 16.586814], [1.288566, 1.720147, 19.6617], [1.572087, 10.191712, 13.511928], [1.572087, 10.191712, 16.586814], [1.572087, 10.191712, 19.6617], [4.338347, 0.999544, 11.974485], [4.338347, 0.999544, 15.049371], [4.338347, 0.999544, 18.124257], [-1.460451, 10.894951, 11.974485], [-1.460451, 10.894951, 15.049371], [-1.460451, 10.894951, 18.124257], [-1.460451, 10.894951, 0.0], [0.015272, 4.7797, 10.437042], [0.015272, 4.7797, 13.511928], [0.015272, 4.7797, 16.586814], [0.015272, 4.7797, 19.6617], [2.88896, 7.11543, 13.511928], [2.88896, 7.11543, 16.586814], [2.88896, 7.11543, 19.6617]]}, "structure_after_relaxing_A": {"symbols": ["O", "O", "O", "O", "O", "O", "O", "O", "O", "O", "O", "O", "O", "O", "O", "O", "O", "O", "O", "O", "O", "O", "O", "O", "O", "O", "O", "O", "O", "O", "O", "O", "O", "O", "O", "O", "O", "O", "O", "O", "O", "O", "Al", "Al", "Al", "Al", "Al", "Al", "Al", "Ga", "Ga", "Ga", "Ga", "Ga", "Ga", "Ga", "Ga", "Ga", "Ga", "Ga", "Ga", "Ga", "Ga", "Ga", "Ga", "Ga", "Ga", "Ga", "Ga", "Ga", "O", "O", "O", "O", "O", "O", "O", "O", "O", "O", "O", "O", "O", "O", "O", "O", "O", "O", "O", "O", "O", "O", "O", "O", "O", "O", "O", "O", "O", "O", "O", "O", "O", "O", "O", "O", "O", "O", "O", "O", "O", "O", "In", "In", "In", "In", "In", "In", "In", "Al", "Al", "Al", "Al", "Al", "Al", "Al", "Al", "Al", "Al", "Al", "Al", "Al", "Al", "Al", "Al", "Al", "Al", "Ga", "Ga", "Ga"], "cell": [[5.809, 0.0, 0.0], [-2.925066, 11.899769, 0.0], [0.0, 0.0, 21.199143]], "positions": [[0.197348, 1.881599, -0.110894], [0.170266, 1.97311, 2.955064], [0.155898, 1.981749, 5.964024], [0.209031, 1.88223, 9.025677], [2.787967, 2.11929, 2.979885], [2.794061, 2.137197, 5.964024], [2.774204, 2.100704, 8.994206], [0.058977, 5.760255, -0.105943], [0.037263, 5.935844, 2.949392], [0.035914, 5.950538, 5.964024], [0.063177, 5.941925, 9.021277], [2.816786, 5.900219, 3.012172], [2.84802, 5.949231, 5.964024], [2.821093, 5.91199, 8.933081], [0.127373, 10.018563, -0.084169], [0.100881, 9.786241, 2.980452], [0.089873, 9.762572, 5.964024], [0.101691, 9.809842, 8.930733], [2.722984, 9.991263, 2.970566], [2.728036, 9.91802, 5.964024], [2.72151, 10.003281, 8.975081], [4.304278, 0.090411, 1.462444], [4.297626, 0.031885, 4.473018], [4.302022, 0.061909, 7.473397], [1.609257, 3.880643, 1.475528], [1.61184, 3.928555, 4.473018], [1.605955, 3.915009, 7.451606], [1.490958, 3.814264, 10.343738], [4.125276, 4.011086, 1.51234], [4.146273, 4.044425, 4.473018], [4.157595, 4.038961, 7.424554], [-1.373112, 7.889554, 1.691647], [-1.262339, 7.855344, 4.473018], [-1.259069, 7.835174, 7.426692], [-1.331249, 7.933882, 10.231998], [1.344555, 8.034778, 1.609066], [1.272094, 7.971214, 4.473018], [1.277955, 7.974942, 7.446829], [-1.416257, 11.832304, 1.411417], [-1.413692, 11.867884, 4.473018], [-1.405279, 11.861597, 7.459985], [-1.422979, 11.855956, 10.526143], [2.953292, 4.014276, 0.039432], [2.966702, 4.04934, 3.00417], [2.977465, 4.0897, 5.964024], [2.969223, 4.035263, 8.880557], [-0.083237, 7.832051, 3.040805], [-0.093531, 7.810069, 5.964024], [-0.066698, 7.849243, 8.871667], [1.375614, 1.864998, 1.436825], [1.386395, 1.920402, 4.473018], [1.37442, 1.892936, 7.479096], [1.561067, 10.072149, 1.437076], [1.497539, 9.979367, 4.473018], [1.502027, 10.022792, 7.473705], [1.547369, 10.091589, 10.509616], [4.352898, 1.089856, -0.080656], [4.35999, 1.104814, 2.980734], [4.353545, 1.100213, 5.964024], [4.359016, 1.107228, 8.989979], [-1.450461, 10.820664, 2.954342], [-1.469611, 10.799557, 5.964024], [-1.453732, 10.8385, 8.991302], [-0.027212, 4.815496, 1.477637], [-0.017654, 4.879998, 4.473018], [-0.015194, 4.901819, 7.481328], [2.871667, 6.960127, 1.534107], [2.901588, 7.019771, 4.473018], [2.901277, 7.010786, 7.451421], [2.893199, 7.059394, 10.360227], [0.156957, 1.818787, 11.997855], [0.1511, 1.742636, 15.049371], [0.15003, 1.801894, 18.115645], [2.744371, 1.899665, 11.96855], [2.724637, 1.835221, 15.049371], [2.735638, 1.865634, 18.125961], [2.764563, 2.07907, -0.077137], [0.045763, 5.659111, 11.988644], [0.077557, 5.701297, 15.049371], [0.017256, 5.652885, 18.13405], [2.829753, 6.162836, 11.966669], [2.804327, 6.116654, 15.049371], [2.763225, 6.111643, 18.106608], [2.824742, 5.937923, -0.015966], [0.127956, 10.012474, 12.016587], [0.156726, 10.068275, 15.049371], [0.154947, 10.040855, 18.119415], [2.759877, 10.089366, 12.051515], [2.720394, 10.160641, 15.049371], [2.73192, 10.147294, 18.100294], [2.757982, 10.093857, -0.111593], [4.306565, 0.102456, 10.523743], [4.321006, 0.111884, 13.513102], [4.319425, 0.119323, 16.586814], [4.318817, 0.079047, 19.585667], [1.438656, 3.70056, 13.503541], [1.414501, 3.685372, 16.586814], [1.48691, 3.76991, 19.742843], [4.255742, 4.031068, 10.235802], [4.318369, 3.912353, 13.494236], [4.323824, 3.931328, 16.586814], [4.210936, 3.988084, 19.856155], [-1.385189, 8.033137, 13.494363], [-1.394693, 8.044784, 16.586814], [-1.448605, 7.99747, 19.666147], [1.335333, 8.06718, 10.309458], [1.403903, 8.222038, 13.490674], [1.43553, 8.239905, 16.586814], [1.410964, 8.185922, 19.674555], [-1.436958, 11.818032, 13.526281], [-1.445135, 11.78812, 16.586814], [-1.423682, 11.845548, 19.621693], [2.976955, 4.051635, 11.906066], [2.93513, 3.978178, 15.049371], [2.960279, 4.011099, 18.170627], [-0.079174, 7.817895, 11.902426], [-0.026764, 7.884474, 15.049371], [-0.045926, 7.836997, 18.145469], [-0.1101, 7.85794, 0.041113], [1.359576, 1.829722, 10.507837], [1.302479, 1.761137, 13.532895], [1.288566, 1.720147, 16.586814], [1.355791, 1.808051, 19.607984], [1.55415, 10.162384, 13.540308], [1.572087, 10.191712, 16.586814], [1.561011, 10.136604, 19.59933], [4.35359, 1.046146, 12.015221], [4.338347, 0.999544, 15.049371], [4.350793, 1.022682, 18.099966], [-1.455295, 10.895309, 12.020653], [-1.460451, 10.894951, 15.049371], [-1.452497, 10.886273, 18.114272], [-1.45878, 10.895983, -0.089749], [0.005472, 4.827569, 10.406002], [0.015875, 4.761983, 13.522515], [0.015272, 4.7797, 16.586814], [-0.020361, 4.733714, 19.675358], [2.878439, 7.13262, 13.515564], [2.88896, 7.11543, 16.586814], [2.848445, 7.026653, 19.697298]]}}, "run_times": ["r²SCAN relaxation of a strained layer in the DFT code (20 atoms): 27 s on 16 vCPUs (AMD EPYC).", "r²SCAN bands and permittivity of a strained layer in the DFT code (20 atoms): 106 s on 16 vCPUs (AMD EPYC).", "r²SCAN, HSE06, dielectric-dependent hybrid and spin–orbit levels of a strained layer in the DFT code (20 atoms): 103 s on 16 vCPUs (AMD EPYC).", "r²SCAN relaxation of a strained layer in the DFT code (20 atoms): 44 s on 16 vCPUs (AMD EPYC).", "r²SCAN bands and permittivity of a strained layer in the DFT code (20 atoms): 293 s on 16 vCPUs (AMD EPYC).", "r²SCAN, HSE06, dielectric-dependent hybrid and spin–orbit levels of a strained layer in the DFT code (20 atoms): 68 s on 16 vCPUs (AMD EPYC).", "r²SCAN relaxation of the superlattice (140 atoms): 143 s on 16 vCPUs (AMD EPYC)."]}